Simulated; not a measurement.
{"formula": "Bi2(SO4)(TeO3)2", "space_group": "C2/c", "property": "elastic stiffness", "method": {"name": "r²SCAN, from the stresses under strains of about 1% with the atoms relaxed, at 0 K", "program": "dft", "known_error": "In our tests of r²SCAN on semiconductors and insulators without moments, the bulk modulus was typically 6% from the measured one (167 crystals), and the shear modulus 4%, mostly too high (57)."}, "notes": ["The constants are the independent ones, in Voigt's notation, with x along a and y in the plane of a and b.", "The first three moduli are a polycrystal's, as Hill's means of Reuss's and Voigt's bounds, and they give the sound speeds and the Debye temperature. The hydrostatic bulk modulus is a single crystal's, in the limit of zero pressure. The minimum conductivity is Cahill's estimate of what vibrations alone would carry in the same solid fully disordered, at high temperature, and isn't the crystal's.", "An elastically stable crystal can still have unstable vibrations.", "The values leave out spin–orbit coupling.", "The remaining notes are on the crystal's structure and ground state.", "With spin–orbit coupling a gap in r²SCAN is usually too narrow, so it needn't be nearer the real one than the gap without."], "structure": {"cell": {"a": 15.829, "b": 7.563, "c": 8.117, "beta": 112.79}, "sites": [["Bi", "8f", 0.1814, 0.1479, 0.1436], ["Te", "8f", 0.1139, 0.4263, 0.4647], ["S", "4e", 0, 0.8979, 0.25], ["O", "8f", 0.0128, 0.214, 0.9083], ["O", "8f", 0.0833, 0.0093, 0.2988], ["O", "8f", 0.1244, 0.3703, 0.2461], ["O", "8f", 0.1957, 0.2665, 0.6218], ["O", "8f", 0.2013, 0.3879, 0.0056]], "relaxed_in": "r²SCAN", "starting_structure": "a calculated one from the Materials Cloud three-dimensional crystals database, as copied in the data set Massive Atomic Diversity"}, "values": {"bulk_modulus_GPa": 40.2, "shear_modulus_GPa": 23.1, "young_modulus_GPa": 58.1, "poisson_ratio": 0.26, "elastically_stable": true, "elastic_constants_GPa": {"C11": 73.2, "C12": 21.9, "C13": 34.5, "C22": 54.4, "C23": 14.6, "C33": 111, "C44": 28.0, "C55": 32.0, "C66": 15.7, "C15": 3.6, "C25": -6.9, "C35": 6.5, "C46": -10.8}, "density_g_per_cm3": 6.41, "hydrostatic_bulk_modulus_GPa": 38.1, "bulk_modulus_bounds_GPa": [38.1, 42.3], "shear_modulus_bounds_GPa": [19.8, 26.3], "universal_anisotropy_index": 1.8, "bulk_over_shear_modulus": 1.74, "young_moduli_along_x_y_z_GPa": [56.2, 45.5, 93.8], "linear_compressibilities_along_x_y_z_per_TPa": [6.99, 14.4, 4.84], "longitudinal_sound_speed_km_per_s": 3.33, "transverse_sound_speed_km_per_s": 1.9, "mean_sound_speed_km_per_s": 2.11, "debye_temperature_K": 255, "minimum_lattice_thermal_conductivity_W_per_m_K": 0.65}, "ground_state": {"method": "r²SCAN", "program": "dft", "energy_above_hull_meV_per_atom": 0, "magnetic_order": "none"}, "notes_on_the_results": {"notes": ["The remaining notes are on the crystal's structure and ground state.", "Without spin–orbit coupling, a wide gap in r²SCAN of an oxide of Bi is typically within about 10% of the measured edge of absorption."]}, "run_times": {"this_property": ["r²SCAN relaxation in a fixed cell for the elastic constants, 9 runs (30 atoms, 48 k-points): from 12 s (1 step) to 74 s (9 steps) on 16 vCPUs (AMD EPYC), summing to 7.5 min."]}}